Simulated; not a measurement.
{"formula": "Tl2PbZrSe4", "space_group": "C2/c", "property": "Seebeck coefficient against doping and temperature", "of": {"carriers": "holes"}, "method": {"name": "Boltzmann equation at a constant relaxation time, on HSE06's bands with spin–orbit coupling, as our own script fitted them to its levels and r²SCAN's", "program": "The DFT code and BoltzTraP2 26.3.1", "known_error": "In our tests on 16 doped crystals with gaps under 1 eV in r²SCAN, it missed 66 measured coefficients by 20 μV/K in the median, and nine in ten by under 70."}, "notes": ["BoltzTraP2 interpolated the bands from 199 k-points that symmetry leaves distinct, and misses further points near the edges by about 5 meV.", "Each mass is that of one parabolic band with as many holes and the same conductivity or Seebeck coefficient. Those are of the holes alone, and count the undoped crystal's own among them.", "The values without an axis are for grains of all orientations side by side. In so low a symmetry the axes are the conductivity's principal ones, which are found anew at each doping and temperature.", "While one sign of carrier conducts, the coefficient depends on how the relaxation time changes with energy, and not on its length. The second set of values has scattering in proportion to the density of states, which in doped crystals missed measurements by more, nearly always falling short, and sometimes had the wrong sign.", "Doping only moves the Fermi level in the static crystal's bands, which is crude at 10²¹ per cm³. Phonon drag and polarons are left out, and whether the crystal can be so doped or so heated isn't calculated.", "The remaining notes are on the crystal's structure and ground state.", "Without spin–orbit coupling, the gap in r²SCAN+rVV10 of a compound of Pb, Bi or Po can be far wider than the real one, as it is in PbTe and Bi₂Te₃.", "With spin–orbit coupling a gap in r²SCAN+rVV10 is usually too narrow, so it needn't be nearer the real one than the gap without."], "caution": "Some of these results are doubtful; see the notes after them.", "values": {"net_doping_per_cm3": [1e+18, 1e+19, 1e+20, 1e+21], "seebeck_coefficient_microvolt_per_K": {"300 K": [344, 160, 44, null], "600 K": [434, 241, 91, null], "900 K": [469, 300, 137, null]}, "seebeck_coefficient_with_scattering_by_density_of_states_microvolt_per_K": {"300 K": [295, 120, 18, null], "600 K": [380, 190, 37, null], "900 K": [411, 234, 62, null]}, "seebeck_coefficient_by_axis_microvolt_per_K": {"best conducting": {"300 K": [344, 160, 44, null], "600 K": [434, 242, 92, null], "900 K": [476, 300, 137, null]}, "second": {"300 K": [343, 159, 41, null], "600 K": [431, 238, 82, null], "900 K": [459, 292, 125, null]}, "third": {"300 K": [344, 161, 46, null], "600 K": [437, 245, 98, null], "900 K": [466, 308, 149, null]}}, "conductivity_over_relaxation_time_1e18_per_ohm_m_s": {"300 K": [0.094, 0.93, 7.9, null], "600 K": [0.089, 0.87, 7.6, null], "900 K": [0.084, 0.8, 6.9, null]}, "conductivity_over_relaxation_time_by_axis_1e18_per_ohm_m_s": {"best conducting": {"300 K": [0.15, 1.4, 12, null], "600 K": [0.14, 1.4, 12, null], "900 K": [0.13, 1.2, 11, null]}, "second": {"300 K": [0.075, 0.73, 6.1, null], "600 K": [0.07, 0.68, 5.7, null], "900 K": [0.065, 0.61, 5.1, null]}, "third": {"300 K": [0.062, 0.61, 5.4, null], "600 K": [0.059, 0.58, 5.2, null], "900 K": [0.058, 0.55, 5.0, null]}}, "undoped_seebeck_coefficient_microvolt_per_K": {"600 K": 71, "900 K": 79}, "undoped_seebeck_coefficient_with_scattering_by_density_of_states_microvolt_per_K": {"600 K": 160, "900 K": 151}, "undoped_seebeck_coefficient_by_axis_microvolt_per_K": {"best conducting": {"600 K": 124, "900 K": 121}, "second": {"600 K": 29, "900 K": 39}, "third": {"600 K": 19, "900 K": 44}}, "undoped_conductivity_over_relaxation_time_1e18_per_ohm_m_s": {"600 K": 0.00088, "900 K": 0.022}, "undoped_conductivity_over_relaxation_time_by_axis_1e18_per_ohm_m_s": {"best conducting": {"600 K": 0.0012, "900 K": 0.032}, "second": {"600 K": 0.00072, "900 K": 0.018}, "third": {"600 K": 0.00068, "900 K": 0.018}}, "undoped_carriers_of_each_sign_per_cm3": {"600 K": 5400000000000000.0, "900 K": 1.6e+17}, "fermi_level_below_the_valence_band_top_eV": {"300 K": [-0.04, 0.04, 0.23, null], "600 K": [-0.13, 0.0, 0.21, null], "900 K": [-0.25, -0.06, 0.18, null]}, "conductivity_mass_in_electron_masses": {"300 K": [0.3, 0.3, 0.36, null], "600 K": [0.32, 0.32, 0.37, null], "900 K": [0.35, 0.35, 0.41, null]}, "seebeck_mass_in_electron_masses": {"300 K": [0.31, 0.31, 0.32, null], "600 K": [0.31, 0.32, 0.35, null], "900 K": [0.34, 0.34, 0.39, null]}, "highest_power_factor_over_relaxation_time_1e10_W_per_m_K2_s": {"300 K": 3.3, "600 K": 8.5, "900 K": 15}, "doping_at_that_power_factor_per_cm3": {"300 K": 4e+20, "600 K": 4e+20, "900 K": 4e+20}, "seebeck_coefficient_at_that_power_factor_microvolt_per_K": {"300 K": 38, "600 K": 62, "900 K": 88}, "with_a_coefficient_of_at_least_100_microvolt_per_K": {"highest_power_factor_over_relaxation_time_1e10_W_per_m_K2_s": {"300 K": 2.4, "600 K": 6.5, "900 K": 15}, "doping_at_that_power_factor_per_cm3": {"300 K": 1e+19, "600 K": 4e+19, "900 K": 3e+20}, "seebeck_coefficient_at_that_power_factor_microvolt_per_K": {"300 K": 136, "600 K": 135, "900 K": 100}}, "gap_of_these_bands_eV": 0.82}, "structure": {"cell": {"a": 15.898, "b": 8.495, "c": 7.043, "beta": 109.02}, "sites": [["Tl", "8f", 0.2482, 0.1258, 0.2303], ["Pb", "4e", 0, 0.8772, 0.25], ["Zr", "4e", 0, 0.3761, 0.25], ["Se", "8f", 0.1002, 0.3954, 0.0032], ["Se", "8f", 0.1091, 0.1554, 0.4685]], "relaxed_in": "r²SCAN+rVV10", "starting_structure": "a measured one from the Crystallography Open Database"}, "ground_state": {"method": "r²SCAN+rVV10", "program": "dft", "energy_above_hull_meV_per_atom": 0, "magnetic_order": "none"}, "notes_on_the_results": {"notes": ["The bands are r²SCAN's, corrected by a fit to HSE06's own levels at 35 k-points. Near the edges the fit misses a point that is left out of it by about 2 meV, on average.", "The bands have a gap of 0.82 eV, against a gap of 0.64 eV in r²SCAN with spin–orbit coupling. HSE06 was made self-consistent on a thin k-mesh, which can widen a narrow gap by about 0.05 eV.", "Within 0.3 eV of their top, the valence bands have maxima at the zone-boundary point k = (1, 0, 0) (one valley). Here k is in the reciprocal axes of the conventional cell. Valleys with a barrier of under 15 meV between them count as one.", "The undoped crystal's own electrons and holes change the coefficient by 10 μV/K or more up to 10¹⁸ per cm³ at 900 K, and the second set's often at heavier doping and lower temperature too. Those values hang on the gap, and on giving electrons and holes the same relaxation time.", "The undoped values hang on the gap, and the coefficient above all on the assumption that electrons and holes have the same relaxation time. At 600 K they hold only for a perfect crystal, since a real one's defects can outnumber so few carriers. At 300 K the gap is too wide for the sums to give them.", "A null Seebeck coefficient at one doping is where the Fermi level would lie over 0.5 eV beyond the gap, which wasn't calculated.", "The highest power factor is sought among the dopings of 10¹⁷ to 10²¹ per cm³ that give the coefficient the carriers' own sign, and leave the Fermi level within 0.5 eV of the gap. At 300, 600 and 900 K its coefficient is under 100 μV/K in size, so the carriers' own conduction of heat would leave a poor thermoelectric."]}, "run_times": {"this_property": ["r²SCAN single point, 2 runs (16 atoms): 8 s (24 k-points) and 53 s (100 k-points) on 4 vCPUs.", "r²SCAN single point with band energies, 2 runs (16 atoms, 24 k-points): 34 s (bands at 27 k-points) and 35 s (bands at 77 k-points) on 4 vCPUs.", "r²SCAN+SOC single point with band energies, 6 runs (16 atoms, 24 k-points): from 23 s (bands at 5 k-points) to 91 s (bands at 37 k-points) on 16 vCPUs (Intel Xeon), summing to 6.5 min.", "Gaussian-process model of a hybrid's correction to the bands, 3 runs: 1 to 2 s each on 4 vCPUs (AMD EPYC), summing to 4 s.", "HSE06+SOC single point with band energies, 4 runs (16 atoms, 8 k-points, light settings): from 2.2 min (bands at 6 k-points) to 5.0 min (bands at 9 k-points) on 32 vCPUs (Intel Xeon), summing to 14 min.", "BoltzTraP2, band interpolation and Boltzmann transport (16 atoms, 9 bands, 199 irreducible k-points): 3 s on 4 vCPUs (AMD EPYC).", "BoltzTraP2, band interpolation and search for valleys (16 atoms, 9 bands, 199 irreducible k-points): 2 s on 4 vCPUs (AMD EPYC).", "Together these used 9.2 vCPU-hours."]}}